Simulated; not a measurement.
{"formula": "Ba3Rh3Sn", "space_group": "Cmcm", "property": "orbital make-up of the electronic states", "method": {"name": "r²SCAN, with Löwdin's projections of the states", "program": "our DFT code", "known_error": "In our tests on 61 crystals, our DFT code and VASP agreed within 0.05 eV on a centre and 1 point on a share nine times in ten, but another choice of orbitals often changes a share by 10 to 60% of itself, and typically moves a centre by 0.1 eV, or by 0.3 for an early metal's d and 0.7 for a metal's p."}, "notes": ["Our DFT code projects the states on free atoms' orbitals, made orthogonal by Löwdin's method, and our own script averages over energy, so counts and shares are approximate.", "A shell's centre is the mean energy of the middle 80% of its filled states, over all its element's atoms, and its marks are the means around their 10% and 90% points. Its count includes its share of the bonds, so a formally empty shell has one too.", "Energies are from the Fermi level, and states are counted down to −12 eV, or −17 for Ba 5p, Sn 5s and Sn 5p. A shell may have gaps between its marks, so its centre is a mean and needn't be a level. Weight in a distant band can pull a mark far out, and the centre too.", "Densities of states are of both spins, and are converged to about 5%, except beside narrow peaks and in dips. Those at the Fermi level are averaged over about 0.1 eV, so beside a steep edge they take in its tail.", "The rest of the states lies in shells that aren't named, such as most elements' outer s, or in no orbital, as between the atoms. Most metals' empty p shells aren't projected on, so their neighbours' counts and shares take in part of that weight.", "The empty d shell of Ba is projected on for the shares, and not for the counts.", "The d shell of Ba is wide enough to take in part of the neighbours' states, so its weight at the Fermi level can be too high.", "These states are calculated without spin–orbit coupling, which would split Ba 5p and Sn 5p."], "structure": {"cell": {"a": 4.493, "b": 11.769, "c": 14.553}, "sites": [["Ba", "4c", 0, 0.0034, 0.25], ["Ba", "8f", 0, 0.278, 0.6098], ["Rh", "4c", 0, 0.3252, 0.25], ["Rh", "8f", 0, 0.4372, 0.0868], ["Sn", "4a", 0, 0, 0]], "relaxed_in": "r²SCAN", "starting_structure": "a calculated one from the Alexandria database"}, "values": {"filled_shells": {"Ba 5p": {"electrons_per_atom": 6.0, "centre_eV": -13.68, "lower_mark_eV": -14.1, "upper_mark_eV": -13.3}, "Rh 4d": {"electrons_per_atom": 8.7, "centre_eV": -1.82, "lower_mark_eV": -3.0, "upper_mark_eV": -0.7}, "Sn 5s": {"electrons_per_atom": 1.6, "centre_eV": -7.63, "lower_mark_eV": -8.0, "upper_mark_eV": -4.0}, "Sn 5p": {"electrons_per_atom": 3.1, "centre_eV": -2.59, "lower_mark_eV": -4.5, "upper_mark_eV": -0.4}}, "states_at_the_fermi_level_per_eV_per_atom": 0.6, "mean_states_per_eV_per_atom_in_ranges_from_the_fermi_level": {"−1.5 to 0 eV": 1.09, "−0.3 to 0 eV": 0.56, "0 to 0.3 eV": 0.43, "0 to 1.5 eV": 0.68}, "shares_at_the_fermi_level_percent": {"Rh 4d": 46, "Ba 5d": 25, "Sn 5p": 16, "Sn 5s": 1, "the rest": 12}, "states_at_the_fermi_level_per_eV_per_atom_of_its_element": {"Ba 5d": 0.36, "Rh 4d": 0.64, "Sn 5s": 0.062, "Sn 5p": 0.67}}, "ground_state": {"method": "r²SCAN", "program": "our DFT code", "energy_above_hull_meV_per_atom": 15, "magnetic_order": "none"}, "notes_on_the_results": {"notes": ["Within 1.5 eV of the Fermi level the density of states, per eV and atom and averaged over about 0.1 eV, is highest (2.40) at the lower end of that range. Within 1.5 eV of the Fermi level it is lowest (0.35) at +0.15 eV."]}, "run_times": {"this_property": ["Our DFT code, r²SCAN single point with density of states, 2 runs (14 atoms, 243 k-points, 1,280-point k-mesh for the density of states): 73 s to 2.2 min each on 16 vCPUs.", "Of these, the runs added for the analysis of the shells (methods run: r²SCAN) used 35 vCPU-minutes.", "Of these, the runs added for the analysis of the Fermi level (methods run: r²SCAN) used 19 vCPU-minutes.", "A calculation may also rest on runs that weren't added for it."]}}